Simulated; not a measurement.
{"formula": "KNaNpSe3", "space_group": "P2_1/m", "property": "orbital make-up of the electronic states", "method": {"name": "r²SCAN+rVV10, with Löwdin's projections of the states", "program": "our DFT code", "known_error": "In our tests on 61 crystals, our DFT code and VASP agreed within 0.05 eV on a centre and 1 point on a share nine times in ten, but another choice of orbitals often changes a share by 10 to 60% of itself, and typically moves a centre by 0.1 eV, or by 0.3 for an early metal's d and 0.7 for a metal's p."}, "notes": ["Our DFT code projects the states on free atoms' orbitals, made orthogonal by Löwdin's method, and our own script averages over energy, so counts and shares are approximate.", "A shell's centre is the mean energy of the middle 80% of its filled states, over all its element's atoms, and its marks are the means around their 10% and 90% points. Its count includes its share of the bonds, so a formally empty shell has one too.", "Energies are from the valence-band top, and states are counted down to −12 eV, or −17 for K 3p, Np 6d and Se 4p. A shell may have gaps between its marks, so its centre is a mean and needn't be a level. Weight in a distant band can pull a mark far out, and the centre too.", "In reality the 5f states of Np are much changed by spin–orbit coupling and by correlation, which are left out, so their figures are only a rough guide.", "The shares of the highest filled and the lowest empty state are means over any states that are degenerate with them. Those within 0.3 eV can differ, since a flatter band nearby can outweigh that state.", "The rest of the states lies in shells that aren't named, such as most elements' outer s, or in no orbital, as between the atoms. Most metals' empty p shells aren't projected on, so their neighbours' counts and shares take in part of that weight.", "The d shell of Np is wide enough to take in part of the neighbours' states, so its weight in the filled states can be too high.", "These states are calculated without spin–orbit coupling, which would split Se 4p.", "The remaining notes are on the crystal's structure and ground state.", "A partly filled 5f shell has several states in r²SCAN, and a calculation can end in one that is up to 0.1 eV per atom above the lowest, with another gap and another ranking of the magnetic orders.", "The ground state's moments on neptunium are the spins alone, without the orbital moments that spin–orbit coupling brings. The real moments on neptunium, and their order, may be quite different, or they may vanish.", "r²SCAN puts the filled 5f levels of neptunium too high and the empty ones too low, so the real gap may be much wider than r²SCAN's.", "r²SCAN+rVV10 can choose the wrong magnetic order, or give one to a crystal that really has none."], "values": {"filled_shells": {"K 3p": {"electrons_per_atom": 6.0, "centre_eV": -13.18, "lower_mark_eV": -13.3, "upper_mark_eV": -12.8}, "Np 6d": {"electrons_per_atom": 2.3, "centre_eV": null, "lower_mark_eV": null, "upper_mark_eV": -1.1}, "Np 5f": {"electrons_per_atom": 3.9, "centre_eV": -0.88, "lower_mark_eV": -1.7, "upper_mark_eV": -0.3}, "Se 4p": {"electrons_per_atom": 4.7, "centre_eV": -1.6, "lower_mark_eV": -2.9, "upper_mark_eV": -0.5}}, "shares_within_0.3_eV_of_the_valence_band_top_percent": {"Se 4p": 61, "Np 5f": 33, "Np 6d": 3, "the rest": 2}, "shares_within_0.3_eV_of_the_conduction_band_bottom_percent": {"Np 5f": 84, "Se 4p": 9, "Np 6d": 4, "the rest": 3}, "shares_of_the_highest_filled_state_percent": {"Se 4p": 70, "Np 5f": 25, "Np 6d": 4, "the rest": 2}, "shares_of_the_lowest_empty_state_percent": {"Np 5f": 89, "Se 4p": 5, "Np 6d": 4, "the rest": 3}}, "structure": {"cell": {"a": 7.837, "b": 4.246, "c": 10.139, "beta": 92.92}, "sites": [["K", "2e", 0.0781, 0.25, 0.1656], ["Na", "2e", 0.7616, 0.25, 0.5061], ["Np", "2e", 0.4152, 0.25, 0.8163], ["Se", "2e", 0.1206, 0.25, 0.6675], ["Se", "2e", 0.4387, 0.25, 0.3249], ["Se", "2e", 0.7015, 0.25, 0.0121]], "relaxed_in": "r²SCAN+rVV10", "starting_structure": "a calculated one from the Alexandria database"}, "ground_state": {"method": "r²SCAN+rVV10", "program": "our DFT code", "energy_above_hull_meV_per_atom": 39, "magnetic_order": "antiferromagnetic"}, "notes_on_the_results": {"notes": ["Part of Np 6d lies far down, among the s bands, which pull its lower mark down to −11.8 eV, and can pull its centre too, which comes out at −3.36 eV, so neither is given as a value.", "The highest energy at which K 3p holds most of the states is −13.04 eV, and the next band begins 0.45 eV above that."]}, "run_times": {"this_property": ["Our DFT code, r²SCAN+rVV10 single point with density of states (24 atoms, 48 k-points, 336-point k-mesh for the density of states, spin-polarised): 25 min on 16 vCPUs (Intel Xeon)."]}}